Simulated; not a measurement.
{"formula": "Sr2BiF", "space_group": "Cmce", "property": "refractive index and optical absorption", "method": {"name": "r²SCAN+rVV10 by independent particles, moved to HSE06's gap, without excitons, local fields, phonons or spin–orbit coupling", "program": "dft", "known_error": "In our tests on 54 crystals with direct gaps over 1.2 eV, it missed the refractive index measured below the gap by 3% on average, while Abbe numbers were about a quarter too high, and absorption near the edge was often only half the measured."}, "notes": ["If p, d or f levels of Bi form a band edge, spin–orbit coupling mixes them, which can shrink the spread between polarisations.", "The onsets share the error of HSE06's gap. In our tests on 56 compounds of Tl, Pb or Bi, HSE06 without spin–orbit coupling missed the measured gap by 0.5 eV on average, and was usually too wide.", "The remaining notes are on the crystal's structure and ground state.", "Without spin–orbit coupling, the gap in r²SCAN+rVV10 of a compound of Pb, Bi or Po can be far wider than the real one, as it is in PbTe and Bi₂Te₃.", "With spin–orbit coupling a gap in r²SCAN+rVV10 is usually too narrow, so it needn't be nearer the real one than the gap without."], "caution": "Some of these results are doubtful; see the notes after them.", "values": {"refractive_index_at_long_wavelengths": 2.88, "electronic_permittivity": 8.29, "refractive_index_at_589_nm": 3.73, "refractive_index_at_589_nm_by_polarisation": {"along a": 3.71, "along b": 3.41, "along c": 4.06}, "birefringence_at_long_wavelengths": 0.327, "birefringence_at_589_nm": 0.653, "abbe_number": null, "onset_of_direct_absorption_at_1_per_μm_eV": 1.32, "onset_above_band_gap_eV": 0.55, "onset_of_direct_absorption_at_10_per_μm_eV": 1.88, "direct_absorption_at_589_nm_per_μm": 16, "efficiency_of_an_ideal_solar_cell_0.5_μm_thick_by_direct_absorption_percent": 16.2}, "structure": {"cell": {"a": 7.237, "b": 14.183, "c": 9.511}, "sites": [["Sr", "8e", 0.25, 0.148, 0.25], ["Sr", "8f", 0, 0.1166, 0.609], ["Bi", "8f", 0, 0.1651, 0.9413], ["F", "8f", 0, 0.0569, 0.3632]], "relaxed_in": "r²SCAN+rVV10", "starting_structure": "a calculated one from the Alexandria database"}, "ground_state": {"method": "r²SCAN+rVV10", "program": "dft", "energy_above_hull_meV_per_atom": 99, "magnetic_order": "none"}, "notes_on_the_results": {"notes": ["Every transition is moved up by 0.08 eV, which makes the least direct gap 1.12 eV, as in HSE06. The band gap in HSE06 is 0.77 eV, and without phonons nothing is absorbed between the two.", "The transition across r²SCAN+rVV10's least direct gap, at Γ, is allowed: its Kane energy 2|p|²/m is 2.31 eV, as a mean over polarisations (6.9 along a, 0.00 along b and 0.00 along c).", "Some polarisation reaches 1 per μm at 1.15 eV, and at 1.79 eV all of them do, a spread of 0.64 eV. By axis, it is first reached at 1.15 eV along a, 1.79 eV along b and 1.48 eV along c.", "Up to 8 eV, the mean ε₂, smoothed by 0.1 eV, has a peak of 14 at 3.1 eV.", "Light of 589 nm lies above the direct gap, so the index there is the real part of a complex one, which we haven't tested and which can change fast with the wavelength. The mean index doesn't rise from 656 nm to 486, where it is 3.64 and 3.43, so it has no Abbe number.", "Sunlight (AM1.5G) offers 56.1 mA/cm² above the band gap of 0.77 eV, of which a film 500 nm thick on a mirror, with no reflection at its front, absorbs 36.5 by direct transitions. With only the radiative loss of a perfect absorber with that gap, a film's efficiency would be 16.2%. With so indirect a gap a real film also absorbs with a phonon's help, as silicon does, and could be far more efficient.", "Spin–orbit coupling, which is left out, narrows the least direct gap by 0.28 eV, and may move the onsets by as much. A solar cell's efficiency could be far from this one."]}, "run_times": {"this_property": ["HSE06 single point with band energies (16 atoms, 45 k-points, bands at 2 k-points): 19 s on 32 vCPUs (AMD EPYC).", "r²SCAN+rVV10 single point with independent-particle optics (16 atoms, 72 k-points, 36-point k-mesh for the optics, 210 bands, k·p interpolation between the k-points): 2.0 min on 4 vCPUs (AMD EPYC).", "r²SCAN+rVV10 single point with independent-particle optics (16 atoms, 72 k-points, 1 k-point for the optics, 66 empty bands): 20 s on 16 vCPUs (AMD EPYC).", "Together these used 24 vCPU-minutes."]}}